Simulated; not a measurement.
{"formula": "Mn3Si", "space_group": "Pmm2", "property": "magnetocrystalline anisotropy and orbital moments", "method": {"name": "r²SCAN with spin–orbit coupling, in the projected form, by second variation, summed by tetrahedra, without the spins' canting", "program": "dft", "known_error": "On 20 ferromagnetic metals in our tests, given their measured structures and orders, it had the measured easy direction for 16 and the anisotropy constant within a factor of two for 10, but another order can reverse its sign. r²SCAN has no unique form for spins that can tilt. On 60 random magnets with small cells, in the DFT code but with smearing, older PAW data and coarser k-meshes, the spin–orbit part in its multicollinear form, which we trust less, differed from the projected form's by a median of 21%, and had the other sign for 6."}, "notes": ["These values belong to the calculated collinear order, which may well not be the real one, and another order would have others.", "The remaining notes are on the crystal's structure and ground state.", "Another structure of this formula, one from the Materials Project in space group I4mm, lies 59 meV per atom below the crystal.", "r²SCAN can give a metal moments that are too large, or that the real one lacks, and can choose the wrong order.", "r²SCAN's large moments on Mn made several metals' volumes over 5% too large in our tests."], "caution": "The crystal's structure or ground state is in some doubt; see the notes after the results.", "structure": {"cell": {"a": 3.509, "b": 5.311, "c": 2.782}, "sites": [["Mn", "1a", 0, 0, 0], ["Mn", "2h", 0.5, 0.2587, 0.4563], ["Si", "1b", 0, 0.5, 0.953]], "relaxed_in": "r²SCAN", "starting_structure": "a calculated one from the Alexandria database"}, "values": {"anisotropy_constant_MJ_per_m3": 0.0007, "anisotropy_energy_meV_per_magnetic_atom": 0.0001, "hard_axis": "c", "direction_is_clear_of_the_k_point_error": false, "orbital_moments_μB": {"spins along a": {"Mn1": 0.007, "Mn2": 0.011}, "spins along b": {"Mn1": 0.009, "Mn2": 0.01}}}, "ground_state": {"method": "r²SCAN", "program": "dft", "energy_above_hull_meV_per_atom": 121, "magnetic_order": "antiferromagnetic"}, "notes_on_the_results": {"notes": ["In the calculated order, spins are opposed in all of the Mn2–Mn2 pairs at 2.56 Å and in all of the Mn1–Mn2 pairs at 2.56 Å. An element's sites are numbered as they come in the structure. The real crystal's pattern can be another.", "Spin–orbit coupling is added to the collinear state by second variation. In r²SCAN the spin moments within atomic spheres are Mn1 ±3.36, Mn2 ±3.14 μB.", "The easiest direction comes out as a. Spins along b cost 0.0001 meV per magnetic atom more, and along c, the hardest, 0.0563. The barrier between the first two is K = 0.001 MJ/m³, to within about 0.008 from the k-points and how they are summed. K is too near its error, so which direction is easier isn't settled.", "In meV per magnetic atom, the energy along b less that along a is made of −0.0155 from spin–orbit coupling in second variation with smearing, −0.0008 from removing the smearing and +0.0164 from the dipolar fields between the atoms (without a sample's shape). Half the change in each element's spin–orbit energy is Mn −0.0155, Si +0.0003. That splits what two elements cause together equally between them, and would add up to the first part if second order were exact.", "Orbital moments are means over a site's atoms, projected on orthogonalised (Löwdin) atomic orbitals, in second variation, and positive where parallel to the atom's spin.", "The dipolar part is summed over the spin density of the run without spin–orbit coupling. It leaves out each atom's field on itself, taking an atom to be all the points that lie nearest to it. With touching spheres as the atoms, it would be +0.0147 meV per magnetic atom, in place of +0.0164.", "In its projected form, r²SCAN sees the spin density only along the direction that is being tested, so a tilt of the spins away from that direction has no exchange field. Symmetry lets the spins cant when they lie along some of these directions. The projected form leaves out the energy of that canting, which can exceed the whole anisotropy, and reverse its sign.", "The finest k-mesh has 3,072 points. The directions' energies are summed on it by tetrahedra, which have no smearing but converge more slowly with the k-mesh. The density, the spin and orbital moments and the elements' shares have a Gaussian smearing of 0.1 eV. The PAW data and the cutoff, of 528 eV, are the defaults of the DFT code.", "The anisotropy is for 0 K, and includes the dipolar energy. We haven't tested the orbital moments against measurements. The anisotropy belongs to the distorted crystal, and can be quite different in space group P4/mmm, with which the relaxation began.", "The remaining notes are on the crystal's structure and ground state.", "The crystal's relaxation began in space group P4/mmm with 4 atoms in the primitive cell, and didn't keep that symmetry.", "The crystal lies 121 meV per atom above another structure of this formula, one from our own calculations in space group I4/mmm."]}, "run_times": {"this_property": ["r²SCAN single point (8 atoms, 384 k-points, spin-polarised): 34 s on 4 vCPUs (Intel Xeon).", "NumPy and SciPy, dipolar sum over the spin density: 6 s on 4 vCPUs (Intel Xeon).", "r²SCAN single point with force-theorem magnetic anisotropy, continued from the converged state (8 atoms, 384 k-points, 3,072-point k-mesh for the non-self-consistent bands, spin-polarised): 11 min on 4 vCPUs (Intel Xeon).", "Together these used 45 vCPU-minutes."]}}